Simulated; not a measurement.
{"formula": "Sc4PtCu2Al", "space_group": "R-3m", "property": "plasma frequency and Fermi velocity", "method": {"name": "r²SCAN", "program": "The DFT code and BoltzTraP2 26.3.1", "known_error": "In our tests on 28 metals, its plasma frequencies missed the measured ones by 13% in the median and were mostly too high, most of all in the magnets Fe and FeSn, at 1.7 and 2.6 times the measured."}, "notes": ["BoltzTraP2 interpolated the bands from 396 irreducible k-points. The sums over the Fermi surface are at 300 K, without spin–orbit coupling. The plasma frequency is Drude's, unscreened. All electrons are taken to have one mean free path λ, which isn't calculated. Correlations that make electrons heavier are left out."], "structure": {"cell": {"a": 4.64, "c": 22.923}, "sites": [["Sc", "6c", 0, 0, 0.1201], ["Sc", "6c", 0, 0, 0.3719], ["Pt", "3a", 0, 0, 0], ["Cu", "6c", 0, 0, 0.2391], ["Al", "3b", 0, 0, 0.5]], "relaxed_in": "r²SCAN", "starting_structure": "a calculated one from the Alexandria database"}, "values": {"plasma_frequency_eV": 3.84, "rms_fermi_velocity_1e5_m_per_s": 3.74, "resistivity_times_mean_free_path_1e-16_ohm_m2": 13.4, "lowest_plasma_frequency_eV": 3.2, "highest_plasma_frequency_eV": 4.13, "resistivity_times_mean_free_path_along_best_axis_1e-16_ohm_m2": 11.9, "resistivity_times_mean_free_path_along_worst_axis_1e-16_ohm_m2": 18.0}, "ground_state": {"method": "r²SCAN", "program": "dft", "energy_above_hull_meV_per_atom": 25, "magnetic_order": "none"}, "notes_on_the_results": {"notes": ["The plasma frequency is 4.13 eV in the ab plane and 3.20 along c, with a root mean square of 3.84. On their own k-mesh, these sums have 0.72 states per eV and atom at the Fermi level.", "The resistivity times λ is 11.9 × 10⁻¹⁶ Ω m² in the ab plane and 18.0 along c, with a harmonic mean of 13.4."]}, "run_times": {"this_property": ["r²SCAN single point with band energies, 2 runs (8 atoms, 338 k-points): 13 s (bands at 58 k-points) and 20 s (bands at 144 k-points) on 4 vCPUs (AMD EPYC).", "r²SCAN single point with band energies, 3 runs (8 atoms, 338 k-points): from 11 s to 12 s (both of those: bands at 320 k-points) on 16 vCPUs (AMD EPYC), summing to 34 s.", "BoltzTraP2, band interpolation and Boltzmann transport, 3 runs (8 atoms, 5 bands): from 4 s (58 irreducible k-points) to 5 s (144 irreducible k-points) on 4 vCPUs (AMD EPYC), summing to 13 s.", "Together these used 12 vCPU-minutes."]}}